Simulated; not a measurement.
{"formula": "SnAsSe4", "space_group": "C2/m", "property": "electric field gradients and quadrupole couplings", "method": {"name": "r²SCAN+rVV10", "program": "dft", "known_error": "In our tests on 74 crystals, 83 quadrupole couplings of various elements lay typically 10% from the measured ones, and within 25% four times in five, though small ones can be far off."}, "notes": ["The gradients are for atoms at rest. Vzz is the tensor's principal value of largest size. A coupling is the size of eQVzz/h, for the isotope's tabulated quadrupole moment Q (Stone, IAEA, INDC(NDS)-0833, 2021). A site's number counts its element's sites in the structure's order.", "Spin–orbit coupling is left out, which can move the gradients at and beside Sn. In our tests it moved some heavy elements' by next to nothing, and Bi's in Bi₂Se₃ by over half."], "caution": "Some of these results are doubtful; see the notes after them.", "values": {"sites": {"Sn": {"Vzz_1e21_V_per_m2": 2.76, "asymmetry": 0.14}, "As": {"Vzz_1e21_V_per_m2": 1.44, "asymmetry": 0.17, "Vzz_axis": "at 45° to its shortest bond (to Se)", "isotope": "75As", "quadrupole_coupling_size_MHz": 10.8, "highest_NQR_line_MHz": 5.43}, "Se1": {"Vzz_1e21_V_per_m2": -11.0, "asymmetry": 0.05}, "Se2": {"Vzz_1e21_V_per_m2": 6.17, "asymmetry": 0.89}}}, "structure": {"cell": {"a": 13.783, "b": 3.708, "c": 6.508, "beta": 117.01}, "sites": [["Sn", "2a", 0, 0, 0], ["As", "2d", 0, 0.5, 0.5], ["Se", "4i", 0.1283, 0, 0.4645], ["Se", "4i", 0.3721, 0, 0.0494]], "relaxed_in": "r²SCAN+rVV10", "starting_structure": "a calculated one from the Alexandria database"}, "ground_state": {"method": "r²SCAN+rVV10", "program": "dft", "energy_above_hull_meV_per_atom": 83, "magnetic_order": "none"}, "notes_on_the_results": {"notes": ["By Löwdin's projections, As's p orbital along the axis of Vzz holds 0.91 electrons, and the two across it 0.94 each on average. These counts move charge from anions to cations, so they compare only between sites with like neighbours, and to about 0.03 electron. In our tests an imbalance of under 0.2 electron followed the gradient poorly.", "At Sn, Se1 and Se2, a coarser mesh of k-points may change the gradient by up to a quarter, or by 0.04 × 10²¹ V/m² where it is small.", "Where the asymmetry is near 1, Vzz's sign and axis say little."]}, "run_times": {"this_property": ["r²SCAN+rVV10 single point with electric field gradients, 2 runs (6 atoms): 27 s (1,296 k-points) and 43 s (3,024 k-points) on 16 vCPUs (Intel Xeon).", "r²SCAN+rVV10 single point (6 atoms, 648 k-points): 21 s on 16 vCPUs (Intel Xeon).", "Together these used 24 vCPU-minutes."]}}